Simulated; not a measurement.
{"material": "amorphous SiO₂/largely crystalline HfO₂ with an oxide layer of B, at 3.6×10¹⁴ cations/cm²", "family": "thinner and thicker dipole layers between amorphous silica and largely crystalline hafnia", "design": {"dopant": "B", "codopant": null, "share": 50, "cations": 4}, "added_cations_1e14_per_cm2": {"B": 3.63}, "method": "Learned potentials made this structure. NEP89 quenched the two films, and PET-MAD relaxed them, and then, with every mass set to 25 u, melted the middle of the stack at 5000 K, held it at 3200 K for 4.5 ps, cooled it to 1400 K in 9 ps and then to 100 K, and relaxed it. r²SCAN at 500 eV (PAW, Γ point, dipole correction) then relaxed it for up to 12 steps, towards 0.12 eV/Å. Atoms tagged 0 stayed where the potentials put them, and those tagged 2 moved as one body. The undoped stacks' and crystalline oxides' values were calculated beforehand in the DFT code, with the same PAW files. A threshold shift is the vacuum step of a blank, which is the same stack with a layer of HfO₂, less this stack's. The blank's layer has as many cations as this one. What HSE06 adds to the blank is taken from a blank with eight. No cell was tested for whether bonds still join the silica to the hafnia.", "check_against_measurements": "At this dose the method failed its check. With La, Al and Y, mean shifts from the blank were 0.165 V off, where predicting no shift gives 0.166, though the three came out in the measured order. From the stack with no layer, which wasn't the check's zero, they were 0.05 V off. The measured values were interpolated or scaled from other doses, and the other elements and quantities are unchecked at this one. No measured shift was compared for B.", "limits": "There is no silicon channel, gate metal or fixed charge, and the layer was put at the interface by hand. The potentials have no explicit long-range electrostatics. PET-MAD's energies favour large dipoles more than r²SCAN's do, so it probably exaggerates differences between layers. The slab's free faces can set its gap. The melt's height is fixed by an assumed volume for each oxide, which the added thickness mostly repeats.", "note": "This is one small glass. Its step scatters from glass to glass by 0.6 to 1.2 V, depending on the layer, so only the mean of many is a prediction. A state's shares are as the DFT code divides it among the atoms, and another division would give other shares.", "zero_of_the_shifts": "The blank only adds HfO₂ to HfO₂, which should shift nothing, yet its vacuum step lies 0.21 ± 0.05 V from that of the stack with no layer, for an unknown cause. So the zero of these shifts is unsure by about that much, and those from the blank were mostly more negative than the measured ones. This layer's mean shift is negative from the blank and positive from the stack with no layer, so the calculation doesn't show which way it moves a threshold.", "threshold_shift_of_all_cells_V": {"mean": -0.098, "standard_error": 0.08, "cells": 127, "mean_from_the_stack_with_no_layer": 0.111}, "r2SCAN": {"vacuum_step_hafnia_less_silica_eV": -2.829, "slab_gap_eV": 3.427, "highest_filled_state_shares": {"Si": 0.02, "O": 0.95, "Hf": 0.02, "B": 0.01}, "lowest_empty_state_shares": {"Si": 0.0, "O": 0.4, "Hf": 0.6, "B": 0.0}, "threshold_shift_V": 2.163, "largest_force_left_eV_per_angstrom": 0.113, "dopants": {"B": {"effective_coordination_number": 2.71, "oxygen_bond_angstrom": 1.347, "share_of_its_oxygens_on_Si": 0.36, "share_of_its_oxygens_on_Hf": 0.55}}, "Si_O_Si_bridges": 40, "oxygens_on_one_Si": 16, "O_O_bonds": 0}, "structure_from_the_learned_potentials": {"cell_angstrom": [10.5, 10.5, 28.0], "elements": "Si O Si O O O O O O Si O O Si O O O Si O O O Si O O O Si O O O O O Si O Si Si Si Si Si Si O O O O O Si Si O O O Si O O Si O Si Si O O Si O Si O O O O Si O O O O O Si O O O O Hf O O O O Hf O O Hf O Hf Hf O O O O O Hf O Hf O Hf O Hf Hf Hf O Hf O Hf O Hf O Hf O O Hf O O Hf O Hf O O O O O O Hf Hf Hf Hf O O O O Hf O O O O O O O O O Hf O O O O O B O O B O B B", "tags": "1101011001111011100000001111101011110001110010010010100110011011100100011222211212221212111121121112121222112221121122111211122112222222111122121111111111", "positions_angstrom": [[7.818, 2.771, 15.002], [7.901, 2.102, 13.524], [9.562, 9.841, 6.712], [10.102, 10.192, 16.806], [8.583, 8.67, 6.104], [9.753, 4.811, 12.645], [2.018, 1.76, 12.328], [3.155, 3.699, 8.267], [9.185, 4.072, 6.008], [3.215, 5.549, 11.676], [2.569, 0.471, 10.073], [0.081, 0.63, 10.939], [7.747, 8.092, 9.945], [2.905, 9.26, 8.0], [3.458, 8.486, 10.344], [5.704, 3.511, 10.029], [2.456, 9.438, 9.538], [1.441, 1.63, 7.703], [7.373, 2.01, 6.187], [2.531, 6.176, 7.717], [7.741, 3.559, 6.638], [5.068, 5.57, 7.997], [2.299, 7.861, 5.777], [6.284, 1.317, 8.458], [1.502, 1.426, 10.853], [1.35, 2.806, 10.004], [8.87, 9.256, 10.118], [4.104, 4.286, 12.089], [7.096, 10.464, 12.363], [8.574, 0.166, 7.729], [6.208, 9.13, 12.191], [7.752, 3.458, 8.294], [3.489, 8.48, 11.953], [6.87, 2.573, 9.38], [5.541, 3.736, 11.663], [7.122, 1.562, 12.21], [7.122, 0.737, 7.202], [2.515, 6.272, 6.1], [0.587, 4.054, 7.723], [2.136, 9.089, 12.575], [5.654, 2.243, 12.297], [3.367, 5.666, 10.078], [2.121, 0.061, 5.799], [1.067, 1.28, 6.134], [9.836, 8.95, 17.808], [4.037, 5.784, 5.623], [10.129, 0.573, 5.8], [0.953, 8.915, 9.868], [3.575, 5.255, 8.552], [0.416, 9.106, 7.224], [6.682, 4.743, 12.19], [7.108, 8.424, 6.803], [7.915, 4.355, 14.826], [5.492, 5.781, 6.437], [1.964, 9.177, 6.674], [6.394, 8.57, 10.694], [4.648, 9.505, 12.39], [1.657, 3.068, 8.439], [7.347, 8.009, 8.363], [0.717, 4.75, 13.313], [8.274, 6.811, 10.78], [6.373, 9.893, 6.644], [3.718, 6.931, 12.385], [1.716, 5.26, 12.146], [10.285, 9.533, 10.805], [0.985, 2.749, 5.425], [1.237, 5.369, 5.552], [7.68, 1.994, 10.705], [6.233, 7.219, 6.171], [6.572, 4.59, 6.11], [0.334, 4.105, 6.122], [4.1, 9.273, 15.09], [0.576, 8.775, 18.864], [2.394, 8.158, 20.755], [0.631, 3.225, 22.57], [4.143, 7.044, 21.041], [5.888, 5.638, 20.556], [1.424, 6.296, 18.443], [2.237, 4.671, 16.639], [7.647, 0.418, 22.506], [6.001, 2.74, 17.914], [4.139, 3.229, 22.568], [0.637, 0.416, 22.512], [4.137, 1.794, 21.043], [8.985, 2.089, 15.896], [0.643, 7.042, 21.048], [9.187, 4.071, 18.729], [7.635, 3.227, 22.566], [8.579, 6.814, 14.363], [6.497, 8.003, 13.325], [7.25, 9.776, 15.537], [7.204, 4.663, 17.871], [9.385, 4.377, 22.143], [2.666, 10.474, 17.512], [5.741, 6.184, 18.089], [2.381, 0.381, 20.558], [8.188, 0.466, 16.74], [4.098, 1.639, 18.74], [8.168, 5.951, 12.588], [2.385, 4.376, 22.143], [2.389, 4.563, 18.733], [5.887, 2.909, 20.748], [6.304, 9.314, 18.807], [4.135, 5.668, 22.509], [0.633, 1.791, 21.041], [4.149, 8.477, 22.57], [5.87, 8.429, 15.261], [3.987, 6.956, 18.966], [5.888, 4.378, 22.137], [7.642, 8.477, 22.568], [5.893, 8.161, 20.746], [2.295, 9.928, 15.463], [0.834, 8.939, 14.485], [9.386, 5.637, 20.562], [2.536, 8.426, 18.452], [7.228, 7.211, 18.974], [9.396, 9.63, 22.139], [9.396, 8.159, 20.754], [4.509, 4.309, 18.275], [4.151, 9.716, 19.044], [6.241, 6.452, 16.074], [0.648, 8.474, 22.575], [5.513, 8.315, 17.358], [0.798, 6.42, 16.428], [8.181, 5.897, 15.984], [7.638, 1.793, 21.037], [5.896, 9.626, 22.138], [6.529, 2.444, 16.032], [0.655, 3.529, 18.929], [5.89, 0.384, 20.556], [7.634, 5.67, 22.515], [7.643, 7.044, 21.042], [4.14, 0.418, 22.511], [2.384, 2.905, 20.758], [9.391, 0.384, 20.551], [2.379, 5.633, 20.56], [10.296, 8.869, 12.309], [7.876, 2.472, 18.85], [6.411, 0.614, 17.887], [8.353, 9.477, 18.351], [0.637, 5.666, 22.52], [2.394, 9.627, 22.143], [9.647, 7.54, 16.959], [9.385, 2.912, 20.749], [2.031, 1.184, 14.615], [0.828, 5.76, 14.593], [1.136, 3.286, 13.912], [3.126, 4.216, 15.777], [9.764, 4.997, 17.06], [2.125, 7.984, 16.575], [0.883, 8.925, 13.146], [4.047, 3.835, 15.079], [3.652, 0.368, 18.42], [1.728, 2.077, 13.63]]}, "structure_after_r2SCAN": {"cell_angstrom": [10.5, 10.5, 28.0], "elements": "Si O Si O O O O O O Si O O Si O O O Si O O O Si O O O Si O O O O O Si O Si Si Si Si Si Si O O O O O Si Si O O O Si O O Si O Si Si O O Si O Si O O O O Si O O O O O Si O O O O Hf O O O O Hf O O Hf O Hf Hf O O O O O Hf O Hf O Hf O Hf Hf Hf O Hf O Hf O Hf O Hf O O Hf O O Hf O Hf O O O O O O Hf Hf Hf Hf O O O O Hf O O O O O O O O O Hf O O O O O B O O B O B B", "tags": "1101011001111011100000001111101011110001110010010010100110011011100100011222211212221212111121121112121222112221121122111211122112222222111122121111111111", "positions_angstrom": [[8.123, 2.732, 14.911], [8.186, 2.077, 13.43], [9.562, 9.841, 6.712], [10.321, 10.192, 16.741], [8.583, 8.67, 6.104], [9.783, 4.852, 12.56], [2.11, 1.765, 12.297], [3.155, 3.699, 8.267], [9.185, 4.072, 6.008], [3.276, 5.531, 11.671], [2.601, 0.478, 10.06], [0.134, 0.618, 10.992], [7.784, 8.138, 9.91], [2.905, 9.26, 8.0], [3.464, 8.49, 10.374], [5.753, 3.484, 10.083], [2.488, 9.444, 9.537], [1.441, 1.63, 7.703], [7.373, 2.01, 6.187], [2.531, 6.176, 7.717], [7.741, 3.559, 6.638], [5.068, 5.57, 7.997], [2.299, 7.861, 5.777], [6.284, 1.317, 8.458], [1.54, 1.43, 10.845], [1.344, 2.805, 10.003], [8.934, 9.264, 10.132], [4.179, 4.288, 12.11], [7.18, 10.473, 12.381], [8.574, 0.166, 7.729], [6.283, 9.164, 12.12], [7.752, 3.458, 8.294], [3.553, 8.481, 11.973], [6.893, 2.559, 9.376], [5.628, 3.741, 11.709], [7.269, 1.566, 12.192], [7.122, 0.737, 7.202], [2.515, 6.272, 6.1], [0.587, 4.054, 7.723], [2.269, 9.131, 12.738], [5.827, 2.28, 12.392], [3.412, 5.673, 10.08], [2.121, 0.061, 5.799], [1.067, 1.28, 6.134], [10.077, 8.909, 17.689], [4.037, 5.784, 5.623], [10.129, 0.573, 5.8], [0.996, 8.915, 9.874], [3.575, 5.255, 8.552], [0.416, 9.106, 7.224], [6.736, 4.786, 12.226], [7.108, 8.424, 6.803], [8.182, 4.318, 14.79], [5.492, 5.781, 6.437], [1.964, 9.177, 6.674], [6.433, 8.685, 10.604], [4.728, 9.503, 12.358], [1.657, 3.068, 8.439], [7.347, 8.009, 8.363], [0.734, 4.708, 13.232], [8.272, 6.838, 10.729], [6.373, 9.893, 6.644], [3.743, 6.924, 12.4], [1.776, 5.21, 12.105], [10.346, 9.526, 10.823], [0.985, 2.749, 5.425], [1.237, 5.369, 5.552], [7.748, 1.967, 10.664], [6.233, 7.219, 6.171], [6.572, 4.59, 6.11], [0.334, 4.105, 6.122], [4.386, 9.226, 14.982], [0.856, 8.714, 18.688], [2.679, 7.952, 20.546], [0.916, 3.018, 22.362], [4.428, 6.838, 20.833], [6.173, 5.432, 20.347], [1.665, 6.221, 18.33], [2.492, 4.67, 16.44], [7.932, 0.212, 22.298], [6.23, 2.558, 17.769], [4.424, 3.022, 22.36], [0.922, 0.209, 22.304], [4.421, 1.587, 20.835], [9.284, 2.087, 15.846], [0.928, 6.835, 20.84], [9.471, 3.814, 18.474], [7.919, 3.021, 22.357], [8.645, 6.885, 14.318], [6.631, 7.957, 13.159], [7.506, 9.676, 15.473], [7.421, 4.414, 17.809], [9.67, 4.171, 21.935], [2.951, 10.344, 17.307], [5.985, 5.985, 17.936], [2.666, 0.175, 20.35], [8.418, 0.442, 16.653], [4.344, 1.481, 18.584], [8.202, 6.022, 12.532], [2.669, 4.17, 21.935], [2.641, 4.441, 18.516], [6.171, 2.703, 20.54], [6.542, 9.161, 18.614], [4.42, 5.462, 22.301], [0.917, 1.585, 20.833], [4.434, 8.27, 22.361], [6.132, 8.337, 15.153], [4.248, 6.773, 18.781], [6.172, 4.172, 21.929], [7.927, 8.271, 22.359], [6.178, 7.955, 20.538], [2.535, 9.841, 15.266], [0.891, 8.838, 14.536], [9.67, 5.431, 20.354], [2.8, 8.292, 18.273], [7.506, 7.012, 18.752], [9.68, 9.423, 21.93], [9.681, 7.953, 20.546], [4.71, 4.134, 18.114], [4.4, 9.565, 18.885], [6.451, 6.283, 15.959], [0.932, 8.268, 22.367], [5.718, 8.159, 17.202], [1.028, 6.396, 16.3], [8.423, 5.891, 15.905], [7.923, 1.587, 20.829], [6.18, 9.42, 21.93], [6.831, 2.295, 15.903], [0.949, 3.343, 18.709], [6.175, 0.178, 20.347], [7.918, 5.464, 22.307], [7.927, 6.838, 20.834], [4.424, 0.212, 22.303], [2.669, 2.699, 20.55], [9.676, 0.178, 20.343], [2.664, 5.427, 20.351], [10.419, 8.824, 12.312], [8.178, 2.156, 18.611], [6.571, 0.454, 17.711], [8.576, 9.375, 18.236], [0.922, 5.46, 22.312], [2.679, 9.42, 21.935], [9.897, 7.506, 16.83], [9.67, 2.705, 20.541], [2.134, 1.151, 14.568], [0.852, 5.734, 14.498], [1.147, 3.25, 13.865], [3.372, 4.116, 15.631], [10.0, 4.96, 16.977], [2.438, 7.862, 16.393], [0.959, 8.883, 13.198], [4.278, 3.644, 14.97], [3.912, 0.21, 18.24], [1.794, 2.055, 13.597]]}, "run_times": ["melt and quench of 2 cells with the learned potential PET-MAD, 64 runs (154 atoms): 2,157 to 5,452 s each on 4 vCPUs (AMD EPYC, Intel Xeon).", "r²SCAN relaxation, 128 runs (154 atoms): 102 to 802 s each on 16 vCPUs (AMD EPYC, Intel Xeon).", "HSE06 single point, 4 runs (154 atoms): 323 to 417 s each on 16 vCPUs (AMD EPYC)."]}